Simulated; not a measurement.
{"formula": "Ta6Fe16Si7", "space_group": "Fm-3m", "property": "magnetic ground state among collinear orders", "method": {"name": "r²SCAN", "program": "dft", "known_error": "On metals of V to Ni other than oxides and halides in our tests, it told rightly whether a magnet has a net moment or is an antiferromagnet in 82 of 96, made strong magnets' net moments 14% too large on average, and gave moments to 13 of 22 that have no magnetic order. Its competing phases and elements may have used one too. Put on one zero, their energies agreed within 0.13 meV per atom in nine of ten, but about one magnetic run in fifty ended in another state."}, "notes": ["The moments are spins alone, and a site's is that within a sphere whose radius is about 0.4 of its atom's shortest bond.", "A label such as Fe1 counts that element's sites, in the structure's order.", "The values with spin–orbit coupling rest on a further run, with no atom moved and the spins started along c. All the others leave it out.", "r²SCAN puts the magnetic metals Cr, Fe and Co too low in energy beside many of their compounds, so one that has been made can seem unstable, most of all where that element is among its competing phases.", "r²SCAN can give a metal moments that are too large, or that the real one lacks, and can choose the wrong order."], "caution": "Some of these results are doubtful; see the notes after them.", "values": {"magnetic_order": "antiferromagnetic", "kind_of_order_is_decided_in_this_method": true, "net_moment_μB_per_formula_unit": 0.0, "site_moments_μB": {"Fe1": [2.29, -2.29], "Fe2": [2.17, -2.17], "Si2": [0.04, -0.04, 0.0]}, "with_spin_orbit": {"sizes_of_spin_moments_μB": {"Fe": {"from": 2.17, "to": 2.29}}}, "without_it_on_the_same_k_points": {"sizes_of_spin_moments_μB": {"Fe": {"from": 2.17, "to": 2.29}}}, "list_of_orders": [{"order": "the ground state's order (spins opposed in none of the Fe1–Fe2 pairs at 2.51 Å and 2/3 of the Fe1–Fe1 pairs at 2.70 Å)", "energy_meV_per_magnetic_atom": -30}, {"order": "spins opposed in none of the Fe1–Fe2 pairs at 2.51 Å and 1/3 of the Fe1–Fe1 pairs at 2.70 Å", "energy_meV_per_magnetic_atom": -21}, {"order": "parallel spins", "energy_meV_per_magnetic_atom": 0}, {"order": "spins opposed in all of the Fe1–Fe2 pairs at 2.51 Å and none of the Fe1–Fe1 pairs at 2.70 Å (1.6 to 2.0 μB on Fe)", "energy_meV_per_magnetic_atom": 133}]}, "structure": {"cell": {"a": 11.327}, "sites": [["Ta", "24e", 0.3031, 0, 0], ["Fe", "32f", 0.1191, 0.1191, 0.1191], ["Fe", "32f", 0.329, 0.329, 0.329], ["Si", "4a", 0, 0, 0], ["Si", "24d", 0, 0.25, 0.25]], "relaxed_in": "r²SCAN", "starting_structure": "a calculated one from the Materials Project"}, "ground_state": {"method": "r²SCAN", "program": "dft", "energy_above_hull_meV_per_atom": 54}, "notes_on_the_results": {"notes": ["By their coarse meshes of k-points, the list's energies can be several meV off.", "Spins are parallel out to 2.53 Å, and opposed in 2/3 of the Fe1–Fe1 pairs at 2.70 Å and in 2/3 at 3.82 Å.", "This is the lowest state found from 72 collinear starts. The list's distances and energies, per Fe, are from rougher runs with fewer k-points, on the structure relaxed from parallel spins. With the two compared states relaxed and with the full k-points, this state lies 36 meV per Fe below parallel spins. The list leaves out further states, from +18.3 up.", "In its magnetic order, a distortion strains the crystal by up to 0.5% and shifts atoms by up to 0.05 Å, which is averaged out in the structure that is given."]}}